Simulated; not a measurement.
{"formula": "Ba3CaZn3", "space_group": "Cmcm", "property": "electric field gradients and quadrupole couplings", "method": {"name": "r²SCAN", "program": "dft", "known_error": "In our tests on 74 crystals, 83 quadrupole couplings of various elements lay typically 10% from the measured ones, and within 25% four times in five, though small ones can be far off."}, "notes": ["The gradients are for atoms at rest. Vzz is the tensor's principal value of largest size. A coupling is the size of eQVzz/h, for the isotope's tabulated quadrupole moment Q (Stone, IAEA, INDC(NDS)-0833, 2021). A site's number counts its element's sites in the structure's order."], "caution": "Some of these results are doubtful; see the notes after them.", "values": {"sites": {"Ba1": {"Vzz_1e21_V_per_m2": -7.28, "asymmetry": 0.0, "isotope": "137Ba", "quadrupole_coupling_size_MHz": 41.5, "highest_NQR_line_MHz": 20.8}, "Ba2": {"Vzz_1e21_V_per_m2": -4.93, "asymmetry": 0.61, "isotope": "137Ba", "quadrupole_coupling_size_MHz": 28.1, "highest_NQR_line_MHz": 14.9}, "Ca": {"Vzz_1e21_V_per_m2": 3.51, "asymmetry": 0.44, "isotope": "43Ca", "quadrupole_coupling_size_MHz": 3.46, "highest_NQR_line_MHz": 0.727}, "Zn1": {"Vzz_1e21_V_per_m2": -4.35, "asymmetry": 0.54, "Vzz_axis": "along c", "isotope": "67Zn", "quadrupole_coupling_size_MHz": 12.8, "highest_NQR_line_MHz": 3.66}, "Zn2": {"Vzz_1e21_V_per_m2": -3.78, "asymmetry": 0.17, "Vzz_axis": "at 19° to its shortest bond (to Zn)", "isotope": "67Zn", "quadrupole_coupling_size_MHz": 11.1, "highest_NQR_line_MHz": 3.33}}}, "structure": {"cell": {"a": 4.34, "b": 12.414, "c": 19.05}, "sites": [["Ba", "4c", 0, 0.0033, 0.25], ["Ba", "8f", 0, 0.2735, 0.6133], ["Ca", "4a", 0, 0, 0], ["Zn", "4c", 0, 0.2988, 0.25], ["Zn", "8f", 0, 0.4311, 0.1144]], "relaxed_in": "r²SCAN", "starting_structure": "a calculated one from the Alexandria database"}, "ground_state": {"method": "r²SCAN", "program": "dft", "energy_above_hull_meV_per_atom": 85, "magnetic_order": "none"}, "notes_on_the_results": {"notes": ["At Ba1, Ba2 and Ca, a coarser mesh of k-points may change the gradient by up to a quarter, or by 0.04 × 10²¹ V/m² where it is small."]}, "run_times": {"this_property": ["r²SCAN single point with electric field gradients, 2 runs (14 atoms): 19 s (192 k-points) and 21 s (384 k-points) on 16 vCPUs."]}}